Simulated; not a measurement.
{"formula": "Sb2S3", "space_group": "Pnma", "property": "electric field gradients and quadrupole couplings", "method": {"name": "r²SCAN+rVV10", "program": "our DFT code", "known_error": "In our tests on 74 crystals, 83 quadrupole couplings of various elements lay typically 10% from the measured ones, and within 25% four times in five, though small ones can be far off."}, "notes": ["The gradients are for atoms at rest. Vzz is the tensor's principal value of largest size. A coupling is the size of eQVzz/h, for the isotope's tabulated quadrupole moment Q (Stone, IAEA, INDC(NDS)-0833, 2021). A site's number counts its element's sites in the structure's order.", "Spin–orbit coupling is left out, which can move the gradients at and beside Sb. In our tests it moved some heavy elements' by next to nothing, and Bi's in Bi₂Se₃ by over half.", "The remaining notes are on the crystal's structure and ground state.", "The gap in r²SCAN+rVV10 is typically 20 to 30% too narrow, by our tests."], "caution": "Some of these results are doubtful; see the notes after them.", "structure": {"cell": {"a": 11.479, "b": 3.842, "c": 11.214}, "sites": [["Sb", "4c", 0.0289, 0.25, 0.1732], ["Sb", "4c", 0.3526, 0.25, 0.965], ["S", "4c", 0.0496, 0.25, 0.6223], ["S", "4c", 0.2046, 0.25, 0.3091], ["S", "4c", 0.376, 0.25, 0.5608]], "relaxed_in": "r²SCAN+rVV10", "starting_structure": "a calculated one from the Materials Project"}, "values": {"sites": {"Sb1": {"Vzz_1e21_V_per_m2": -17.5, "asymmetry": 0.36, "Vzz_axis": "at 44° to its shortest bond (to S)", "isotope": "121Sb", "quadrupole_coupling_size_MHz": 230, "highest_NQR_line_MHz": 67.5}, "Sb2": {"Vzz_1e21_V_per_m2": -20.9, "asymmetry": 0.04, "Vzz_axis": "at 12° to its shortest bond (to S)", "isotope": "121Sb", "quadrupole_coupling_size_MHz": 274, "highest_NQR_line_MHz": 82.1}, "S1": {"Vzz_1e21_V_per_m2": 7.2, "asymmetry": 0.65, "isotope": "33S", "quadrupole_coupling_size_MHz": 12.1, "highest_NQR_line_MHz": 6.45}, "S2": {"Vzz_1e21_V_per_m2": 5.12, "asymmetry": 0.85, "isotope": "33S", "quadrupole_coupling_size_MHz": 8.6, "highest_NQR_line_MHz": 4.78}, "S3": {"Vzz_1e21_V_per_m2": -13.4, "asymmetry": 0.43, "isotope": "33S", "quadrupole_coupling_size_MHz": 22.5, "highest_NQR_line_MHz": 11.6}}}, "ground_state": {"method": "r²SCAN+rVV10", "program": "our DFT code", "energy_above_hull_meV_per_atom": 0, "magnetic_order": "none"}, "notes_on_the_results": {"notes": ["By Löwdin's projections, Sb1's p orbital along the axis of Vzz holds 0.89 electrons, and the two across it 0.74 each on average; Sb2's p orbital along the axis of Vzz holds 0.87 electrons, and the two across it 0.74 each on average. These counts move charge from anions to cations, so they compare only between sites with like neighbours, and to about 0.03 electron. So small an imbalance says little about the gradient.", "Where the asymmetry is near 1, Vzz's sign and axis say little.", "The remaining notes are on the crystal's structure and ground state.", "The crystal's relaxation began in space group Pmn2_1 with 20 atoms in the primitive cell, and ended within 0.03 Å of the higher symmetry of space group Pnma.", "Only estimates put some other structures of this formula higher, so one may still be lower. They rest partly on a stored DFT result in ABINIT's r²SCAN, shifted by a fit to the scale of our DFT code's r²SCAN+rVV10, and partly on a structure that a learned potential relaxed, and DFT didn't."]}, "run_times": {"this_property": ["Our DFT code, r²SCAN+rVV10 single point with electric field gradients (20 atoms, 90 k-points): 7 s on 16 vCPUs (AMD EPYC).", "Our DFT code, r²SCAN+rVV10 single point (20 atoms, 90 k-points): 9 s on 16 vCPUs (AMD EPYC).", "Together these used 4.3 vCPU-minutes."]}}